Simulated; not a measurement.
{"formula": "K2Ni2CrSe4", "space_group": "C2/m", "property": "Bader charges", "method": {"name": "r²SCAN, with Bader's analysis of the density", "program": "our DFT code", "known_error": "In our tests on over 100 crystals, our DFT code's and VASP's mean charges of an element differed by 0.01 e in the median, and by about 0.3 e at most, in perchlorates, where our DFT code's match a calculation with all the electrons."}, "notes": ["Sites are numbered by element in the order of the structure's list, and are given only where an element's atoms differ by 0.05 e or more.", "A Bader charge is not an oxidation state: in a salt it's usually smaller, and in an alloy it also counts how the atoms share the space.", "Our own script averages the atoms' charges, and gives any maximum of the density on a bond between two like atoms of a non-metal or metalloid to those atoms.", "Electrons between the atoms, as in an electride, count as an atom's unless the density has a maximum there.", "The remaining notes are on the crystal's structure and ground state.", "r²SCAN can give a metal moments that are too large, or that the real one lacks, and can choose the wrong order."], "values": {"mean_charges_e": {"K": 0.8, "Ni": 0.41, "Cr": 1.26, "Se": -0.92}, "charges_of_unlike_sites_e": {"Se1": -0.84, "Se2": -1.0}, "mean_basin_volumes_Å3": {"K": 20.7, "Ni": 13.1, "Cr": 11.2, "Se": 30.3}}, "structure": {"cell": {"a": 14.701, "b": 3.79, "c": 7.677, "beta": 110.58}, "sites": [["K", "4i", 0.1287, 0, 0.5542], ["Ni", "4i", 0.3072, 0, 0.0105], ["Cr", "2a", 0, 0, 0], ["Se", "4i", 0.1903, 0, 0.1781], ["Se", "4i", 0.4764, 0, 0.2076]], "relaxed_in": "r²SCAN", "starting_structure": "a calculated one from the Alexandria database"}, "ground_state": {"method": "r²SCAN", "program": "our DFT code", "energy_above_hull_meV_per_atom": 43, "magnetic_order": "antiferromagnetic"}, "run_times": {"this_property": ["Our DFT code, r²SCAN single point with Bader charges (18 atoms, 324 k-points, spin-polarised): 5.7 min on 16 vCPUs (Intel Xeon)."]}}